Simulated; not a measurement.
{"fragment": "cyclo[C(CH2CH3)CH2CH2CH2CH]", "formula": "C7H12", "face": "RuAl(110)", "about": "Part of a network of reactions for the thermal atomic layer deposition of RuAl on itself. The slab was cut from the crystal at rev-vdW-DF2's lattice (a = 2.993 Å), and is 6.3 Å thick, with its lowest 50% of atoms held and Al and Ru outermost. In rev-vdW-DF2 its surface energy is 42% above that of the lowest face that was tried, (100), at chemical potentials midway between those of the film's equilibria with its two neighbouring solids. In rev-vdW-DF2's tests of this slab with Cl, CO and an adatom, a finer k-mesh than the energies' moved an energy of adsorption by up to 0.007 eV (0.4%), a wider cell (where the site was the same) by 0.01 eV (0.6%), and more held layers by 0.05 eV (2.7%), where the percentages are of those energies' mean size. The clean slab has no moment in rev-vdW-DF2, but r²SCAN+rVV10 has a magnetic state that is 1 meV an atom lower, which isn't used.", "method": "Plane-wave PAW DFT. rev-vdW-DF2 made the structures and vibrations, from starts that learned potentials proposed, and r²SCAN+rVV10, optB88-vdW and RPBE are single points on those structures. optB88-vdW is close kin to rev-vdW-DF2, so their agreement shows little, and RPBE has no dispersion, so it binds large fragments too weakly. A star marks what is adsorbed. Each fragment is alone in its cell on a clean face, where a film that grows is crowded and rough. Energies are electronic, with no zero-point energy unless they say so. The slab is Al32Ru32, with its lowest 32 atoms held, in a cell of 1.01 nm² by 25 Å, with a dipole correction. Its k-mesh is 2×2 shifted for structures and 3×3 for energies, which are extrapolated from a Gaussian smearing of 0.2 eV. Each energy had a search for lower electronic states. rev-vdW-DF2's also tested for a magnet, and the other methods have spin only where it found one. Free molecules and solids were relaxed in rev-vdW-DF2 too, in cells and meshes of their own, and each method has one cutoff for them and the slab. Atoms count as bonded within 1.22 times the sum of their covalent radii plus 0.1 Å, and hollows of different stacking aren't told apart. Wavenumbers are with the slab held still, so by the reduced mass the stretch of a bond to one of its atoms is too low, by up to about half where that atom is much the lighter.", "search": "The learned potential PET-MAD relaxed 112 starts, which were made by docking it at random sites. It then tried 96 changes to the lowest. Another learned potential relaxed 144 more starts. DFT relaxed 5 of the proposed structures.", "known_errors": ["Against 9 binding energies of H, O and small molecules on Ru, Rh and Ir, derived from measurements, the mean absolute error was 0.33 eV (29% of the mean size) in rev-vdW-DF2, 0.49 (43%) in r²SCAN+rVV10, 0.33 (29%) in optB88-vdW and 0.29 (25%) in RPBE. In rev-vdW-DF2, all of them were too strong. RPBE's error is mostly that of NH₃ and two alkanes, which it binds too weakly or not at all. In rev-vdW-DF2, 7 differences between them of over 0.2 eV (0.61 on average) were 25% off, and 100% had the right sign. So rev-vdW-DF2 missed our pass mark (0.2 eV and 25%, with differences under 50% off and 85% right in sign). Trends between faces are barely tested. No measured case had a halogen, a precursor or a large ligand, or was on Mo or a compound.", "A random 75 early fragments were searched again, about three times as hard and from another seed. In rev-vdW-DF2 that found a state over 0.1 eV lower (3% of a mean formation energy) in 6 of them, by at most 0.8 eV. The larger ones among them had had about 50 to 65 starts on PET-MAD, where later ones have 112."], "first_starts_that_became_something_else_on_PET-MAD": {"cyclo[C(CH2CH3)CCH2CH2CH2]* + H*": 2, "cyclo[C(CHCH3)CH2CH2CH2CH]* + H*": 1}, "adsorption_energy_eV": {"reaction": "cyclo[C(CH2CH3)CH2CH2CH2CH](g) → cyclo[C(CH2CH3)CH2CH2CH2CH]*", "rev-vdW-DF2": -1.43, "r²SCAN+rVV10": -1.6, "optB88-vdW": -1.39, "RPBE": 0.15, "range": "1.75 eV, 153% of their mean size (0.21 eV without RPBE)", "signs": "differ, but only by RPBE's"}, "formation_energy_eV": {"reaction": "7 CH4(g) → cyclo[C(CH2CH3)CH2CH2CH2CH]* + 8 H2(g)", "rev-vdW-DF2": 4.45, "r²SCAN+rVV10": 5.05, "optB88-vdW": 4.49, "RPBE": 6.95, "range": "2.50 eV, 48% of their mean size (0.60 eV without RPBE)", "signs": "agree"}, "desorption": {"about": "Whole, by detailed balance with an ideal gas, assuming that every collision sticks with no barrier, on 15 sites a nm². It may react sooner. The adsorbate's atoms vibrate harmonically on a rigid slab, with imaginary modes and those under 50 cm⁻¹ raised to that, which understates the entropy of what is loosely bound.", "°C": [200, 300, 400], "rev-vdW-DF2_zero_point_change_on_adsorbing_eV": -0.05, "free_energy_of_adsorption_at_10_Pa_eV": {"rev-vdW-DF2": [-0.08, 0.21, 0.49], "r²SCAN+rVV10": [-0.25, 0.04, 0.32], "optB88-vdW": [-0.04, 0.25, 0.54]}, "log10_rate_constant_per_s": {"rev-vdW-DF2": [3.0, 5.7, 7.5], "r²SCAN+rVV10": [1.2, 4.2, 6.3], "optB88-vdW": [3.5, 6.1, 7.9], "range": [2.3, 1.9, 1.6]}, "unbound_at_this_structure_or_too_weakly_bound_for_a_rate_in": ["RPBE"]}, "in_rev-vdW-DF2": {"bonded": "C to 1 Ru (×2); H to 1 Ru", "bonds_to_the_slab_Å": {"C8–Ru(s)": [2.24], "C9–Ru(s)": [2.24], "H13–Ru(s)": [2.0]}, "own_bonds_Å": {"C1–C5": 1.52, "C5–C8": 1.52, "C8–C9": 1.44, "C9–C11": 1.52, "C11–H13": 1.14, "C11–C14": 1.54, "C8–C17": 1.54, "C14–C17": 1.54}, "bader_charge_e": -0.32, "bader_charges_e": {"C1": 0.02, "C5": 0.06, "C8": -0.11, "C9": -0.2, "C11": 0.01, "C14": 0.03, "C17": 0.03}, "work_function_eV": {"clean": 4.91, "with_it": 4.04}, "d_band_centre_of_the_bonded_atoms_when_clean_eV": -0.83, "largest_move_of_a_slab_atom_Å": 0.27, "wavenumbers_cm-1": "49 69 84 127 173 183 201 212 247 301 376 414 479 596 637 728 750 796 829 892 905 944 964 998 1010 1033 1056 1094 1114 1162 1175 1193 1230 1245 1254 1272 1292 1328 1343 1364 1410 1420 1427 1430 1446 2474 2637 2851 2873 2886 2909 2917 2944 2950 2966 2985 3019", "poses_and_their_eV_above_it_on_the_structures_mesh": [["C to 1 Ru (×2); H to 1 Ru", 0.0], ["C to 1 Ru; C to 2 Ru; H to 1 Ru", 0.06], ["H to 1 Ru; C to 1 Ru (×2)", 0.07], ["C to 1 Al and 1 Ru (×2); C to 1 Ru (×2); H to 1 Ru (×2)", 0.26]], "structure_Å": "C1 0.00 0.00 3.05; H2 0.84 -0.61 3.41; H3 -0.05 0.93 3.63; H4 0.28 0.33 2.00; C5 -1.32 -0.75 3.08; H6 -1.60 -0.89 4.15; H7 -2.12 -0.14 2.64; C8 -1.31 -2.14 2.47; C9 -2.56 -2.78 2.15; H10 -3.48 -2.21 2.32; C11 -2.58 -4.21 2.67; H12 -3.29 -4.27 3.52; H13 -2.97 -5.03 1.98; C14 -1.14 -4.52 3.11; H15 -1.11 -5.08 4.06; H16 -0.63 -5.17 2.38; C17 -0.43 -3.16 3.22; H18 -0.40 -2.83 4.28; H19 0.61 -3.20 2.87; Ru(s) -1.46 -2.36 0.24; Ru(s) -3.19 -4.77 0.01"}, "run_times": ["a search for a fragment's poses with the learned potential PET-MAD (83 atoms): 568 s on 16 vCPUs (AMD EPYC).", "relaxations with a learned potential, and not DFT (83 atoms): 17 s on one shared H100.", "rev-vdW-DF2 relaxation of a slab, 6 runs (64 to 83 atoms): 22 to 245 s each on 16 vCPUs (AMD EPYC, Intel Xeon).", "rev-vdW-DF2 single point on a slab, with a search for lower electronic states, 4 runs (64 to 83 atoms): 15 to 913 s each on 16 vCPUs (AMD EPYC, Intel Xeon).", "r²SCAN+rVV10 single point on a slab, with a search for lower electronic states, 2 runs (64 to 83 atoms): 202 to 460 s each on 16 vCPUs (Intel Xeon).", "optB88-vdW single point on a slab, with a search for lower electronic states, 2 runs (64 to 83 atoms): 29 to 51 s each on 16 vCPUs (AMD EPYC).", "RPBE single point on a slab, with a search for lower electronic states, 2 runs (64 to 83 atoms): 24 to 56 s each on 16 vCPUs (AMD EPYC, Intel Xeon).", "rev-vdW-DF2 force constants of an adsorbate by finite differences in the DFT code, 4 runs (83 atoms): 278 to 692 s each on 16 vCPUs (AMD EPYC, Intel Xeon)."]}